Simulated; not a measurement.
{"formula": "Ba3RhAg", "space_group": "P2_1/m", "property": "optical response and colour of a metal", "method": {"name": "r²SCAN", "program": "dft", "known_error": "In our tests on 21 metals, its reflectance near 633 nm missed the measured one by 4 percentage points in the median, but by 19 to 28 in copper, TiN and AuAl₂, and in an earlier test by 38 in VN."}, "notes": ["The spectrum is that of independent particles, without local fields or spin–orbit coupling. The free electrons' damping isn't calculated, but taken as 0.1 eV. The transitions between bands are smeared by 0.1 eV, and their lifetimes, which would smooth peaks and dips, are left out.", "A reflectance is a flat surface's at normal incidence, and the colour is that of its mirror reflection in daylight. They and ε are means over polarisations. The film is free-standing and has that mean ε, and the sunlight is AM1.5G. The sphere is far smaller than the wavelength, and a value for a range is a mean over photon energy.", "r²SCAN puts the filled d bands of Ag too high, so any transitions from them begin too low, in a true metal by some tenths of an eV.", "The lowest plasmon is taken as the first energy at which ε₁ rises through zero with an ε₂ under 2, or under 5 if that zero is sharp. The strongest peak of energy loss can lie far higher. Over 8 eV ε₁ often grazes zero, so the plasmon can be many eV wide, and another zero could have counted. Its energy hasn't been tested against measurement."], "structure": {"cell": {"a": 9.228, "b": 4.522, "c": 9.776, "beta": 101.88}, "sites": [["Ba", "2e", 0.0659, 0.25, 0.3381], ["Ba", "2e", 0.2539, 0.25, 0.9626], ["Ba", "2e", 0.6135, 0.25, 0.3655], ["Rh", "2e", 0.1798, 0.25, 0.68], ["Ag", "2e", 0.6718, 0.25, 0.7533]], "relaxed_in": "r²SCAN", "starting_structure": "a calculated one from the Alexandria database"}, "values": {"unscreened_plasma_energy_of_free_electrons_eV": 2.03, "least_unscreened_plasma_energy_over_polarisations_eV": 1.63, "polarisation_of_plasmon_and_onset": "in the direction in which the crystal conducts best", "lowest_plasmon_eV": 8.12, "interband_onset_eV": null, "reflectance_percent": {"450 nm": 43, "550 nm": 43, "633 nm": 42, "650 nm": 42}, "permittivity_at_633_nm": {"ε1": 2.2, "ε2": 12}, "interband_ε2": {"0.5 eV": 44, "0.75 eV": 24, "1 eV": 13, "1.25 eV": 13, "1.5 eV": 13, "2 eV": 12, "3 eV": 8.6, "5 eV": 2.3}, "colour_CIELAB": {"L*": 71, "a*": 0, "b*": 0, "C*": 0}, "sunlight_absorbed_by_an_opaque_piece_percent": 54, "daylight_through_a_10_nm_film_percent": 37, "width_of_hyperbolic_range_eV": 0.0, "absorption_of_a_small_sphere_in_water_um2_per_um3": {"400 to 700 nm": 23, "700 to 1350 nm": 9.4}, "mean_interband_ε2_from_800_to_2500_nm": 19}, "ground_state": {"method": "r²SCAN", "program": "dft", "energy_above_hull_meV_per_atom": 38, "magnetic_order": "none"}, "notes_on_the_results": {"notes": ["The free electrons' plasma energy is 2.03 eV (2.2 along b, 2.2 at 4° from a and 1.6 nearly perpendicular to the ab plane). The plasmon is given for light polarised in the direction in which the crystal conducts best. That polarisation's ε₁ first rises through zero at 0.96 eV, but with an ε₂ of 14 that is too damped to count as a plasmon. The lowest zero that is sharp, or has little loss, is the plasmon at 8.12 eV.", "For light polarised in the direction in which the crystal conducts best, the ε₂ of the transitions between bands is already over 1 at 0.3 eV, the lowest energy that is looked at, so no onset is given. A clear window, in which it stays under 1 just above the plasmon, is looked for only where the plasmon lies under 5 eV.", "At 633 nm, depending on the polarisation, the reflectance runs from 40 to 45%, a contrast of 4 points by the unrounded values.", "Between 0.5 and 5 eV, a small sphere of it in water absorbs with its most prominent peak at 4.39 eV, where its cross-section for each volume is 133 μm² per μm³ and ε is −2.4 + 2.7i for the polarisation that absorbs most. The sphere's plasmon needs ε₁ near −3.5 and a small ε₂.", "From 5.18 eV to 6.74 eV, ε₁ is negative for one polarisation and positive for another, and that is the widest of several such stretches. But to count as hyperbolic it has to be larger in size than ε₂ in both, and no such range is 0.05 eV wide. Within that stretch it comes nearest at 6.08 eV, where ε is −0.76 + 2.3i nearly perpendicular to the ab plane and 0.65 + 1.9i at 8° from a."]}, "run_times": {"this_property": ["r²SCAN single point with independent-particle optics (10 atoms, 150 k-points, 75-point k-mesh for the optics, 212 bands, k·p interpolation between the k-points): 43 s on 16 vCPUs (AMD EPYC)."]}}